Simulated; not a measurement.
{"series": "XPS shifts: perfect cells of amorphous In–Zn oxide (In:Zn = 1:2)", "what_changes": "the cell, or the atom", "about": "These values are gathered from the members' own records, and the series may have further members that aren't given here. A pair of members is compared in the methods that have both. The methods disagree on it if two put it in opposite orders, each by more than any stated margin, and it's otherwise too close to tell if one is within that margin. Signs are counted likewise. A percentage is null where the mean size is within the margin. Agreement between methods doesn't show that they're right.", "quantities": [{"quantity": "the binding energy of O 1s less In 3d's, less the same in crystalline In₂O₃, in eV", "methods_and_checks": ["Plane-wave PAW DFT in VASP 6.6.1, with the potentials In_d, Ga_d_GW, Zn, O and H, at 450 eV, in a periodic amorphous cell of about 72 metal atoms, made self-consistent at the one k-point (¼, ¼, ¼). Each run begins with a rough one in PBEsol, which in a charged cell gives a BRMIX warning, as it starts from neutral atoms. Every run is a single point at a structure that r²SCAN relaxed in our DFT code, in a cell that a learned potential had quenched. r²SCAN and LAK are meta-GGAs, and HSE06 is a screened hybrid. A shift is a core electron's binding energy, as XPS sees it, less its element's mean in the perfect cell. An initial-state shift has no hole, and is that of the depth of r²SCAN's 1s level, for the metals too. A shift with the hole comes from the cost in total energy of taking an electron from one atom's O 1s, In 3d, Ga 2p or Zn 2p shell and out of the cell, while the valence electrons relax, without spin, and the atoms and the other core electrons are held. That cost less the 1s level's depth is set against its mean over eight O, or two atoms of that metal, drawn at random from the perfect cell, and the difference is added to the initial-state shift. So a cell's drawn atoms of one element have the same mean shift in every method, and the methods' agreement on the metals is partly by construction. The crystals were relaxed in r²SCAN in VASP, and then run likewise. In, Ga and Zn count as bonded to O within 2.65, 2.35 and 2.5 Å, and to H within 2.45, 2.2 and 2.25, and H to O within 1.3. An initial-state shift can have the wrong sign beside a defect: in our first 450 or so defects, r²SCAN's hole added 0.4 to 1.0 eV at a hydroxyl, and took 0.3 to 1.0 eV from a metal with trapped electrons, 0.2 ± 0.1 from a hydride's metal and 0.1 ± 0.2 from an O beside a vacancy. Beside a charged defect that was alone, with no free carriers, the shifts would be roughly 0.2 eV higher for each positive charge and lower for each negative one, which can be 100% of them, and that isn't added. The few drawn atoms leave the zero of the shifts with a hole unsure by about 0.04 eV, or 8% of a shift of 0.5 eV. In five defects' cells, a cutoff of 600 eV or four k-points moved r²SCAN's shifts by at most 0.01 eV, or 2% of their mean size. Between gases, such shifts were within about 5% of those of PySCF with all electrons, though each metal had only two or three gases. No larger cell was tried, and no second code has repeated a film. Against hydroxyls' measured O 1s shifts in eight crystalline hydroxides and oxyhydroxides, r²SCAN's were 14% (0.16 eV) off on average, mostly too small, which passes our bar of 25%. LAK's and HSE06's were 12% off. In amorphous InGaZnO₄, ZnGa₂O₄ and ZnAl₂O₄, seven separations of O 1s from a metal's line, less the same in that metal's own oxide, were 92% (0.23 eV) off in r²SCAN, which misses that bar, though the sources themselves scatter by 0.1 to 0.3 eV. The shifts of metal–metal bonds in GaSe and InSe had the right sign and were 33% too small, but are too few for a test. No shift at a vacancy or a hydride was checked."], "members": [{"member": "cell 1", "r²SCAN": -0.07, "LAK": -0.07, "HSE06": -0.11}, {"member": "cell 2", "r²SCAN": 0.04, "LAK": 0.02, "HSE06": 0.01}, {"member": "cell 3", "r²SCAN": -0.01, "LAK": -0.06, "HSE06": -0.04}, {"member": "cell 4", "r²SCAN": -0.08, "LAK": -0.09, "HSE06": -0.14}, {"member": "cell 5", "r²SCAN": -0.01, "LAK": -0.05, "HSE06": -0.03}, {"member": "cell 6", "r²SCAN": -0.05, "LAK": -0.06, "HSE06": -0.09}, {"member": "cell 7", "r²SCAN": 0.09, "LAK": 0.04, "HSE06": 0.02}], "agreement": {"margin": 0.05, "all methods": {"on_each_member's_sign": {"agree": 2, "disagree": 0, "too_close_to_tell": 5}, "on_each_pair's_order": {"agree": 7, "disagree": 0, "too_close_to_tell": 14}}, "LAK against r²SCAN": {"on_each_member's_sign": {"agree": 2, "disagree": 0, "too_close_to_tell": 5}, "on_each_pair's_order": {"agree": 8, "disagree": 0, "too_close_to_tell": 13}, "mean_difference": -0.0257, "mean_absolute_difference_as_percent_of_the_mean_size": null, "mean_absolute_difference_in_changes_between_members_as_percent_of_their_mean_size": 33.8}, "HSE06 against r²SCAN": {"on_each_member's_sign": {"agree": 2, "disagree": 0, "too_close_to_tell": 5}, "on_each_pair's_order": {"agree": 11, "disagree": 0, "too_close_to_tell": 10}, "mean_difference": -0.0414, "mean_absolute_difference_as_percent_of_the_mean_size": null, "mean_absolute_difference_in_changes_between_members_as_percent_of_their_mean_size": 28.6}}}, {"quantity": "the binding energy of O 1s less Zn 2p's, less the same in crystalline ZnO, in eV", "methods_and_checks": ["Plane-wave PAW DFT in VASP 6.6.1, with the potentials In_d, Ga_d_GW, Zn, O and H, at 450 eV, in a periodic amorphous cell of about 72 metal atoms, made self-consistent at the one k-point (¼, ¼, ¼). Each run begins with a rough one in PBEsol, which in a charged cell gives a BRMIX warning, as it starts from neutral atoms. Every run is a single point at a structure that r²SCAN relaxed in our DFT code, in a cell that a learned potential had quenched. r²SCAN and LAK are meta-GGAs, and HSE06 is a screened hybrid. A shift is a core electron's binding energy, as XPS sees it, less its element's mean in the perfect cell. An initial-state shift has no hole, and is that of the depth of r²SCAN's 1s level, for the metals too. A shift with the hole comes from the cost in total energy of taking an electron from one atom's O 1s, In 3d, Ga 2p or Zn 2p shell and out of the cell, while the valence electrons relax, without spin, and the atoms and the other core electrons are held. That cost less the 1s level's depth is set against its mean over eight O, or two atoms of that metal, drawn at random from the perfect cell, and the difference is added to the initial-state shift. So a cell's drawn atoms of one element have the same mean shift in every method, and the methods' agreement on the metals is partly by construction. The crystals were relaxed in r²SCAN in VASP, and then run likewise. In, Ga and Zn count as bonded to O within 2.65, 2.35 and 2.5 Å, and to H within 2.45, 2.2 and 2.25, and H to O within 1.3. An initial-state shift can have the wrong sign beside a defect: in our first 450 or so defects, r²SCAN's hole added 0.4 to 1.0 eV at a hydroxyl, and took 0.3 to 1.0 eV from a metal with trapped electrons, 0.2 ± 0.1 from a hydride's metal and 0.1 ± 0.2 from an O beside a vacancy. Beside a charged defect that was alone, with no free carriers, the shifts would be roughly 0.2 eV higher for each positive charge and lower for each negative one, which can be 100% of them, and that isn't added. The few drawn atoms leave the zero of the shifts with a hole unsure by about 0.04 eV, or 8% of a shift of 0.5 eV. In five defects' cells, a cutoff of 600 eV or four k-points moved r²SCAN's shifts by at most 0.01 eV, or 2% of their mean size. Between gases, such shifts were within about 5% of those of PySCF with all electrons, though each metal had only two or three gases. No larger cell was tried, and no second code has repeated a film. Against hydroxyls' measured O 1s shifts in eight crystalline hydroxides and oxyhydroxides, r²SCAN's were 14% (0.16 eV) off on average, mostly too small, which passes our bar of 25%. LAK's and HSE06's were 12% off. In amorphous InGaZnO₄, ZnGa₂O₄ and ZnAl₂O₄, seven separations of O 1s from a metal's line, less the same in that metal's own oxide, were 92% (0.23 eV) off in r²SCAN, which misses that bar, though the sources themselves scatter by 0.1 to 0.3 eV. The shifts of metal–metal bonds in GaSe and InSe had the right sign and were 33% too small, but are too few for a test. No shift at a vacancy or a hydride was checked."], "members": [{"member": "cell 1", "r²SCAN": -0.59, "LAK": -0.62, "HSE06": -0.6}, {"member": "cell 2", "r²SCAN": -0.48, "LAK": -0.5, "HSE06": -0.46}, {"member": "cell 3", "r²SCAN": -0.45, "LAK": -0.48, "HSE06": -0.4}, {"member": "cell 4", "r²SCAN": -0.46, "LAK": -0.44, "HSE06": -0.41}, {"member": "cell 5", "r²SCAN": -0.55, "LAK": -0.55, "HSE06": -0.55}, {"member": "cell 6", "r²SCAN": -0.5, "LAK": -0.51, "HSE06": -0.47}, {"member": "cell 7", "r²SCAN": -0.54, "LAK": -0.53, "HSE06": -0.52}], "agreement": {"margin": 0.05, "all methods": {"on_each_member's_sign": {"agree": 7, "disagree": 0}, "on_each_pair's_order": {"agree": 7, "disagree": 0, "too_close_to_tell": 14}}, "LAK against r²SCAN": {"on_each_member's_sign": {"agree": 7, "disagree": 0}, "on_each_pair's_order": {"agree": 7, "disagree": 0, "too_close_to_tell": 14}, "mean_difference": -0.00857, "mean_absolute_difference_as_percent_of_the_mean_size": 3.4, "mean_absolute_difference_in_changes_between_members_as_percent_of_their_mean_size": 37.9}, "HSE06 against r²SCAN": {"on_each_member's_sign": {"agree": 7, "disagree": 0}, "on_each_pair's_order": {"agree": 10, "disagree": 0, "too_close_to_tell": 11}, "mean_difference": 0.0229, "mean_absolute_difference_as_percent_of_the_mean_size": 5.0, "mean_absolute_difference_in_changes_between_members_as_percent_of_their_mean_size": 43.9}}}, {"quantity": "the In 3d shift of an atom drawn at random, with the hole, in eV", "methods_and_checks": ["Plane-wave PAW DFT in VASP 6.6.1, with the potentials In_d, Ga_d_GW, Zn, O and H, at 450 eV, in a periodic amorphous cell of about 72 metal atoms, made self-consistent at the one k-point (¼, ¼, ¼). Each run begins with a rough one in PBEsol, which in a charged cell gives a BRMIX warning, as it starts from neutral atoms. Every run is a single point at a structure that r²SCAN relaxed in our DFT code, in a cell that a learned potential had quenched. r²SCAN and LAK are meta-GGAs, and HSE06 is a screened hybrid. A shift is a core electron's binding energy, as XPS sees it, less its element's mean in the perfect cell. An initial-state shift has no hole, and is that of the depth of r²SCAN's 1s level, for the metals too. A shift with the hole comes from the cost in total energy of taking an electron from one atom's O 1s, In 3d, Ga 2p or Zn 2p shell and out of the cell, while the valence electrons relax, without spin, and the atoms and the other core electrons are held. That cost less the 1s level's depth is set against its mean over eight O, or two atoms of that metal, drawn at random from the perfect cell, and the difference is added to the initial-state shift. So a cell's drawn atoms of one element have the same mean shift in every method, and the methods' agreement on the metals is partly by construction. The crystals were relaxed in r²SCAN in VASP, and then run likewise. In, Ga and Zn count as bonded to O within 2.65, 2.35 and 2.5 Å, and to H within 2.45, 2.2 and 2.25, and H to O within 1.3. An initial-state shift can have the wrong sign beside a defect: in our first 450 or so defects, r²SCAN's hole added 0.4 to 1.0 eV at a hydroxyl, and took 0.3 to 1.0 eV from a metal with trapped electrons, 0.2 ± 0.1 from a hydride's metal and 0.1 ± 0.2 from an O beside a vacancy. Beside a charged defect that was alone, with no free carriers, the shifts would be roughly 0.2 eV higher for each positive charge and lower for each negative one, which can be 100% of them, and that isn't added. The few drawn atoms leave the zero of the shifts with a hole unsure by about 0.04 eV, or 8% of a shift of 0.5 eV. In five defects' cells, a cutoff of 600 eV or four k-points moved r²SCAN's shifts by at most 0.01 eV, or 2% of their mean size. Between gases, such shifts were within about 5% of those of PySCF with all electrons, though each metal had only two or three gases. No larger cell was tried, and no second code has repeated a film. Against hydroxyls' measured O 1s shifts in eight crystalline hydroxides and oxyhydroxides, r²SCAN's were 14% (0.16 eV) off on average, mostly too small, which passes our bar of 25%. LAK's and HSE06's were 12% off. In amorphous InGaZnO₄, ZnGa₂O₄ and ZnAl₂O₄, seven separations of O 1s from a metal's line, less the same in that metal's own oxide, were 92% (0.23 eV) off in r²SCAN, which misses that bar, though the sources themselves scatter by 0.1 to 0.3 eV. The shifts of metal–metal bonds in GaSe and InSe had the right sign and were 33% too small, but are too few for a test. No shift at a vacancy or a hydride was checked."], "members": [{"member": "cell 1, In 5 (5 O)", "r²SCAN": -0.2, "LAK": -0.2, "HSE06": -0.22}, {"member": "cell 1, In 7 (5 O)", "r²SCAN": -0.11, "LAK": -0.11, "HSE06": -0.1}, {"member": "cell 2, In 18 (5 O)", "r²SCAN": 0.22, "LAK": 0.21, "HSE06": 0.23}, {"member": "cell 2, In 7 (5 O)", "r²SCAN": 0.14, "LAK": 0.14, "HSE06": 0.13}, {"member": "cell 3, In 15 (6 O)", "r²SCAN": -0.48, "LAK": -0.5, "HSE06": -0.49}, {"member": "cell 3, In 17 (6 O)", "r²SCAN": 0.06, "LAK": 0.09, "HSE06": 0.08}, {"member": "cell 4, In 13 (5 O)", "r²SCAN": -0.04, "LAK": -0.04, "HSE06": -0.04}, {"member": "cell 4, In 4 (5 O)", "r²SCAN": 0.13, "LAK": 0.13, "HSE06": 0.14}, {"member": "cell 5, In 14 (6 O)", "r²SCAN": 0.02, "LAK": 0.02, "HSE06": 0.03}, {"member": "cell 5, In 17 (6 O)", "r²SCAN": -0.19, "LAK": -0.19, "HSE06": -0.2}, {"member": "cell 6, In 5 (6 O)", "r²SCAN": -0.29, "LAK": -0.29, "HSE06": -0.32}, {"member": "cell 6, In 9 (5 O)", "r²SCAN": 0.07, "LAK": 0.06, "HSE06": 0.09}, {"member": "cell 7, In 14 (5 O)", "r²SCAN": 0.4, "LAK": 0.41, "HSE06": 0.4}, {"member": "cell 7, In 7 (5 O)", "r²SCAN": 0.54, "LAK": 0.54, "HSE06": 0.55}], "agreement": {"margin": 0.05, "all methods": {"on_each_member's_sign": {"agree": 12, "disagree": 0, "too_close_to_tell": 2}, "on_each_pair's_order": {"agree": 82, "disagree": 0, "too_close_to_tell": 9}}, "LAK against r²SCAN": {"on_each_member's_sign": {"agree": 12, "disagree": 0, "too_close_to_tell": 2}, "on_each_pair's_order": {"agree": 84, "disagree": 0, "too_close_to_tell": 7}, "mean_difference": 0.0, "mean_absolute_difference_as_percent_of_the_mean_size": 2.8, "mean_absolute_difference_in_changes_between_members_as_percent_of_their_mean_size": 3.4}, "HSE06 against r²SCAN": {"on_each_member's_sign": {"agree": 12, "disagree": 0, "too_close_to_tell": 2}, "on_each_pair's_order": {"agree": 83, "disagree": 0, "too_close_to_tell": 8}, "mean_difference": 0.000714, "mean_absolute_difference_as_percent_of_the_mean_size": 5.9, "mean_absolute_difference_in_changes_between_members_as_percent_of_their_mean_size": 5.4}}}, {"quantity": "the O 1s shift of an atom drawn at random, with the hole, in eV", "methods_and_checks": ["Plane-wave PAW DFT in VASP 6.6.1, with the potentials In_d, Ga_d_GW, Zn, O and H, at 450 eV, in a periodic amorphous cell of about 72 metal atoms, made self-consistent at the one k-point (¼, ¼, ¼). Each run begins with a rough one in PBEsol, which in a charged cell gives a BRMIX warning, as it starts from neutral atoms. Every run is a single point at a structure that r²SCAN relaxed in our DFT code, in a cell that a learned potential had quenched. r²SCAN and LAK are meta-GGAs, and HSE06 is a screened hybrid. A shift is a core electron's binding energy, as XPS sees it, less its element's mean in the perfect cell. An initial-state shift has no hole, and is that of the depth of r²SCAN's 1s level, for the metals too. A shift with the hole comes from the cost in total energy of taking an electron from one atom's O 1s, In 3d, Ga 2p or Zn 2p shell and out of the cell, while the valence electrons relax, without spin, and the atoms and the other core electrons are held. That cost less the 1s level's depth is set against its mean over eight O, or two atoms of that metal, drawn at random from the perfect cell, and the difference is added to the initial-state shift. So a cell's drawn atoms of one element have the same mean shift in every method, and the methods' agreement on the metals is partly by construction. The crystals were relaxed in r²SCAN in VASP, and then run likewise. In, Ga and Zn count as bonded to O within 2.65, 2.35 and 2.5 Å, and to H within 2.45, 2.2 and 2.25, and H to O within 1.3. An initial-state shift can have the wrong sign beside a defect: in our first 450 or so defects, r²SCAN's hole added 0.4 to 1.0 eV at a hydroxyl, and took 0.3 to 1.0 eV from a metal with trapped electrons, 0.2 ± 0.1 from a hydride's metal and 0.1 ± 0.2 from an O beside a vacancy. Beside a charged defect that was alone, with no free carriers, the shifts would be roughly 0.2 eV higher for each positive charge and lower for each negative one, which can be 100% of them, and that isn't added. The few drawn atoms leave the zero of the shifts with a hole unsure by about 0.04 eV, or 8% of a shift of 0.5 eV. In five defects' cells, a cutoff of 600 eV or four k-points moved r²SCAN's shifts by at most 0.01 eV, or 2% of their mean size. Between gases, such shifts were within about 5% of those of PySCF with all electrons, though each metal had only two or three gases. No larger cell was tried, and no second code has repeated a film. Against hydroxyls' measured O 1s shifts in eight crystalline hydroxides and oxyhydroxides, r²SCAN's were 14% (0.16 eV) off on average, mostly too small, which passes our bar of 25%. LAK's and HSE06's were 12% off. In amorphous InGaZnO₄, ZnGa₂O₄ and ZnAl₂O₄, seven separations of O 1s from a metal's line, less the same in that metal's own oxide, were 92% (0.23 eV) off in r²SCAN, which misses that bar, though the sources themselves scatter by 0.1 to 0.3 eV. The shifts of metal–metal bonds in GaSe and InSe had the right sign and were 33% too small, but are too few for a test. No shift at a vacancy or a hydride was checked."], "members": [{"member": "cell 1, O 110 (InZn3)", "r²SCAN": -0.1, "LAK": -0.14, "HSE06": -0.13}, {"member": "cell 1, O 122 (In2Zn2)", "r²SCAN": -0.31, "LAK": -0.31, "HSE06": -0.3}, {"member": "cell 1, O 125 (In2Zn)", "r²SCAN": -0.4, "LAK": -0.39, "HSE06": -0.41}, {"member": "cell 1, O 135 (InZn3)", "r²SCAN": 0.07, "LAK": 0.11, "HSE06": 0.08}, {"member": "cell 1, O 138 (Zn4)", "r²SCAN": 0.49, "LAK": 0.48, "HSE06": 0.49}, {"member": "cell 1, O 146 (In3Zn)", "r²SCAN": 0.24, "LAK": 0.25, "HSE06": 0.27}, {"member": "cell 1, O 75 (In2Zn2)", "r²SCAN": 0.11, "LAK": 0.11, "HSE06": 0.1}, {"member": "cell 1, O 83 (InZn2)", "r²SCAN": -0.41, "LAK": -0.42, "HSE06": -0.43}, {"member": "cell 2, O 101 (InZn3)", "r²SCAN": 0.46, "LAK": 0.45, "HSE06": 0.44}, {"member": "cell 2, O 108 (In4)", "r²SCAN": 0.14, "LAK": 0.16, "HSE06": 0.18}, {"member": "cell 2, O 109 (In3Zn)", "r²SCAN": -0.03, "LAK": -0.02, "HSE06": 0.0}, {"member": "cell 2, O 119 (In2Zn2)", "r²SCAN": 0.18, "LAK": 0.18, "HSE06": 0.18}, {"member": "cell 2, O 120 (In3Zn)", "r²SCAN": 0.01, "LAK": 0.04, "HSE06": 0.02}, {"member": "cell 2, O 149 (In3)", "r²SCAN": 0.18, "LAK": 0.23, "HSE06": 0.22}, {"member": "cell 2, O 89 (InZn3)", "r²SCAN": -0.2, "LAK": -0.24, "HSE06": -0.25}, {"member": "cell 2, O 93 (Zn4)", "r²SCAN": 0.28, "LAK": 0.23, "HSE06": 0.23}, {"member": "cell 3, O 123 (In2Zn2)", "r²SCAN": 0.08, "LAK": 0.08, "HSE06": 0.09}, {"member": "cell 3, O 124 (InZn3)", "r²SCAN": -0.84, "LAK": -0.86, "HSE06": -0.89}, {"member": "cell 3, O 129 (In2Zn2)", "r²SCAN": 0.09, "LAK": 0.11, "HSE06": 0.12}, {"member": "cell 3, O 147 (In2Zn2)", "r²SCAN": -0.16, "LAK": -0.15, "HSE06": -0.17}, {"member": "cell 3, O 154 (In2Zn2)", "r²SCAN": 0.08, "LAK": 0.09, "HSE06": 0.1}, {"member": "cell 3, O 77 (InZn3)", "r²SCAN": -0.09, "LAK": -0.1, "HSE06": -0.11}, {"member": "cell 3, O 82 (InZn3)", "r²SCAN": 0.43, "LAK": 0.42, "HSE06": 0.43}, {"member": "cell 3, O 86 (Zn4)", "r²SCAN": 0.27, "LAK": 0.27, "HSE06": 0.27}, {"member": "cell 4, O 103 (InZn3)", "r²SCAN": 0.47, "LAK": 0.46, "HSE06": 0.47}, {"member": "cell 4, O 106 (In3Zn2)", "r²SCAN": 0.0, "LAK": 0.0, "HSE06": 0.0}, {"member": "cell 4, O 107 (InZn2)", "r²SCAN": -0.44, "LAK": -0.42, "HSE06": -0.48}, {"member": "cell 4, O 114 (In2Zn2)", "r²SCAN": -0.45, "LAK": -0.46, "HSE06": -0.47}, {"member": "cell 4, O 124 (InZn3)", "r²SCAN": 0.16, "LAK": 0.15, "HSE06": 0.15}, {"member": "cell 4, O 135 (In3Zn)", "r²SCAN": 0.22, "LAK": 0.21, "HSE06": 0.25}, {"member": "cell 4, O 87 (In2Zn2)", "r²SCAN": 0.05, "LAK": 0.06, "HSE06": 0.06}, {"member": "cell 4, O 88 (In2Zn)", "r²SCAN": 0.08, "LAK": 0.09, "HSE06": 0.09}, {"member": "cell 5, O 124 (In2Zn)", "r²SCAN": -0.36, "LAK": -0.32, "HSE06": -0.37}, {"member": "cell 5, O 125 (InZn4)", "r²SCAN": 0.08, "LAK": 0.05, "HSE06": 0.09}, {"member": "cell 5, O 131 (InZn3)", "r²SCAN": -0.28, "LAK": -0.3, "HSE06": -0.3}, {"member": "cell 5, O 137 (In3Zn)", "r²SCAN": -0.22, "LAK": -0.22, "HSE06": -0.2}, {"member": "cell 5, O 79 (In2Zn2)", "r²SCAN": -0.47, "LAK": -0.48, "HSE06": -0.48}, {"member": "cell 5, O 84 (In2Zn)", "r²SCAN": -0.01, "LAK": 0.01, "HSE06": 0.02}, {"member": "cell 5, O 92 (In2Zn2)", "r²SCAN": -0.05, "LAK": -0.05, "HSE06": -0.05}, {"member": "cell 5, O 95 (InZn3)", "r²SCAN": -0.38, "LAK": -0.37, "HSE06": -0.39}, {"member": "cell 6, O 109 (InZn3)", "r²SCAN": -0.26, "LAK": -0.26, "HSE06": -0.27}, {"member": "cell 6, O 123 (InZn3)", "r²SCAN": 0.3, "LAK": 0.31, "HSE06": 0.29}, {"member": "cell 6, O 126 (In2Zn2)", "r²SCAN": 0.27, "LAK": 0.27, "HSE06": 0.29}, {"member": "cell 6, O 139 (In2Zn2)", "r²SCAN": -0.3, "LAK": -0.31, "HSE06": -0.31}, {"member": "cell 6, O 72 (InZn3)", "r²SCAN": 0.33, "LAK": 0.33, "HSE06": 0.33}, {"member": "cell 6, O 73 (In4)", "r²SCAN": -0.24, "LAK": -0.23, "HSE06": -0.21}, {"member": "cell 6, O 81 (InZn3)", "r²SCAN": 0.17, "LAK": 0.16, "HSE06": 0.16}, {"member": "cell 6, O 97 (In2Zn2)", "r²SCAN": -0.21, "LAK": -0.22, "HSE06": -0.22}, {"member": "cell 7, O 100 (In3Zn)", "r²SCAN": -0.18, "LAK": -0.18, "HSE06": -0.17}, {"member": "cell 7, O 112 (InZn3)", "r²SCAN": 0.33, "LAK": 0.33, "HSE06": 0.34}, {"member": "cell 7, O 119 (In2Zn2)", "r²SCAN": 0.01, "LAK": 0.0, "HSE06": 0.01}, {"member": "cell 7, O 121 (In2Zn2)", "r²SCAN": -0.23, "LAK": -0.22, "HSE06": -0.23}, {"member": "cell 7, O 129 (InZn3)", "r²SCAN": 0.28, "LAK": 0.26, "HSE06": 0.27}, {"member": "cell 7, O 72 (InZn3)", "r²SCAN": 0.17, "LAK": 0.18, "HSE06": 0.17}, {"member": "cell 7, O 85 (InZn3)", "r²SCAN": 0.22, "LAK": 0.21, "HSE06": 0.21}, {"member": "cell 7, O 87 (In2Zn2)", "r²SCAN": -0.05, "LAK": -0.04, "HSE06": -0.06}], "agreement": {"margin": 0.05, "all methods": {"on_each_member's_sign": {"agree": 47, "disagree": 0, "too_close_to_tell": 9}, "on_each_pair's_order": {"agree": 1336, "disagree": 0, "too_close_to_tell": 204}}, "LAK against r²SCAN": {"on_each_member's_sign": {"agree": 47, "disagree": 0, "too_close_to_tell": 9}, "on_each_pair's_order": {"agree": 1348, "disagree": 0, "too_close_to_tell": 192}, "mean_difference": 0.0, "mean_absolute_difference_as_percent_of_the_mean_size": 5.7, "mean_absolute_difference_in_changes_between_members_as_percent_of_their_mean_size": 6.1}, "HSE06 against r²SCAN": {"on_each_member's_sign": {"agree": 48, "disagree": 0, "too_close_to_tell": 8}, "on_each_pair's_order": {"agree": 1357, "disagree": 0, "too_close_to_tell": 183}, "mean_difference": -0.00107, "mean_absolute_difference_as_percent_of_the_mean_size": 6.8, "mean_absolute_difference_in_changes_between_members_as_percent_of_their_mean_size": 7.2}}}, {"quantity": "the Zn 2p shift of an atom drawn at random, with the hole, in eV", "methods_and_checks": ["Plane-wave PAW DFT in VASP 6.6.1, with the potentials In_d, Ga_d_GW, Zn, O and H, at 450 eV, in a periodic amorphous cell of about 72 metal atoms, made self-consistent at the one k-point (¼, ¼, ¼). Each run begins with a rough one in PBEsol, which in a charged cell gives a BRMIX warning, as it starts from neutral atoms. Every run is a single point at a structure that r²SCAN relaxed in our DFT code, in a cell that a learned potential had quenched. r²SCAN and LAK are meta-GGAs, and HSE06 is a screened hybrid. A shift is a core electron's binding energy, as XPS sees it, less its element's mean in the perfect cell. An initial-state shift has no hole, and is that of the depth of r²SCAN's 1s level, for the metals too. A shift with the hole comes from the cost in total energy of taking an electron from one atom's O 1s, In 3d, Ga 2p or Zn 2p shell and out of the cell, while the valence electrons relax, without spin, and the atoms and the other core electrons are held. That cost less the 1s level's depth is set against its mean over eight O, or two atoms of that metal, drawn at random from the perfect cell, and the difference is added to the initial-state shift. So a cell's drawn atoms of one element have the same mean shift in every method, and the methods' agreement on the metals is partly by construction. The crystals were relaxed in r²SCAN in VASP, and then run likewise. In, Ga and Zn count as bonded to O within 2.65, 2.35 and 2.5 Å, and to H within 2.45, 2.2 and 2.25, and H to O within 1.3. An initial-state shift can have the wrong sign beside a defect: in our first 450 or so defects, r²SCAN's hole added 0.4 to 1.0 eV at a hydroxyl, and took 0.3 to 1.0 eV from a metal with trapped electrons, 0.2 ± 0.1 from a hydride's metal and 0.1 ± 0.2 from an O beside a vacancy. Beside a charged defect that was alone, with no free carriers, the shifts would be roughly 0.2 eV higher for each positive charge and lower for each negative one, which can be 100% of them, and that isn't added. The few drawn atoms leave the zero of the shifts with a hole unsure by about 0.04 eV, or 8% of a shift of 0.5 eV. In five defects' cells, a cutoff of 600 eV or four k-points moved r²SCAN's shifts by at most 0.01 eV, or 2% of their mean size. Between gases, such shifts were within about 5% of those of PySCF with all electrons, though each metal had only two or three gases. No larger cell was tried, and no second code has repeated a film. Against hydroxyls' measured O 1s shifts in eight crystalline hydroxides and oxyhydroxides, r²SCAN's were 14% (0.16 eV) off on average, mostly too small, which passes our bar of 25%. LAK's and HSE06's were 12% off. In amorphous InGaZnO₄, ZnGa₂O₄ and ZnAl₂O₄, seven separations of O 1s from a metal's line, less the same in that metal's own oxide, were 92% (0.23 eV) off in r²SCAN, which misses that bar, though the sources themselves scatter by 0.1 to 0.3 eV. The shifts of metal–metal bonds in GaSe and InSe had the right sign and were 33% too small, but are too few for a test. No shift at a vacancy or a hydride was checked."], "members": [{"member": "cell 1, Zn 53 (4 O)", "r²SCAN": 0.35, "LAK": 0.36, "HSE06": 0.36}, {"member": "cell 1, Zn 54 (4 O)", "r²SCAN": 0.08, "LAK": 0.07, "HSE06": 0.07}, {"member": "cell 2, Zn 56 (3 O)", "r²SCAN": 0.66, "LAK": 0.64, "HSE06": 0.69}, {"member": "cell 2, Zn 66 (5 O)", "r²SCAN": -0.12, "LAK": -0.1, "HSE06": -0.15}, {"member": "cell 3, Zn 62 (4 O)", "r²SCAN": 0.15, "LAK": 0.14, "HSE06": 0.16}, {"member": "cell 3, Zn 63 (5 O)", "r²SCAN": 0.03, "LAK": 0.03, "HSE06": 0.02}, {"member": "cell 4, Zn 28 (4 O)", "r²SCAN": -0.06, "LAK": -0.09, "HSE06": -0.05}, {"member": "cell 4, Zn 50 (4 O)", "r²SCAN": 0.07, "LAK": 0.1, "HSE06": 0.06}, {"member": "cell 5, Zn 31 (4 O)", "r²SCAN": 0.18, "LAK": 0.2, "HSE06": 0.19}, {"member": "cell 5, Zn 54 (4 O)", "r²SCAN": 0.01, "LAK": 0.0, "HSE06": 0.01}, {"member": "cell 6, Zn 26 (4 O)", "r²SCAN": -0.01, "LAK": -0.02, "HSE06": -0.01}, {"member": "cell 6, Zn 41 (5 O)", "r²SCAN": -0.01, "LAK": 0.0, "HSE06": -0.01}, {"member": "cell 7, Zn 29 (3 O)", "r²SCAN": 0.4, "LAK": 0.41, "HSE06": 0.4}, {"member": "cell 7, Zn 36 (4 O)", "r²SCAN": -0.16, "LAK": -0.17, "HSE06": -0.16}], "agreement": {"margin": 0.05, "all methods": {"on_each_member's_sign": {"agree": 9, "disagree": 0, "too_close_to_tell": 5}, "on_each_pair's_order": {"agree": 74, "disagree": 0, "too_close_to_tell": 17}}, "LAK against r²SCAN": {"on_each_member's_sign": {"agree": 10, "disagree": 0, "too_close_to_tell": 4}, "on_each_pair's_order": {"agree": 75, "disagree": 0, "too_close_to_tell": 16}, "mean_difference": 0.0, "mean_absolute_difference_as_percent_of_the_mean_size": 8.7, "mean_absolute_difference_in_changes_between_members_as_percent_of_their_mean_size": 8.0}, "HSE06 against r²SCAN": {"on_each_member's_sign": {"agree": 9, "disagree": 0, "too_close_to_tell": 5}, "on_each_pair's_order": {"agree": 76, "disagree": 0, "too_close_to_tell": 15}, "mean_difference": 0.000714, "mean_absolute_difference_as_percent_of_the_mean_size": 5.7, "mean_absolute_difference_in_changes_between_members_as_percent_of_their_mean_size": 6.1}}}]}